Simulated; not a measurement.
{"material": "HfNi₂Ga on Cd₂SeTe(001)", "family": "metallic compounds on III–V and II–VI semiconductors", "design": {"semiconductor": "Cd2SeTe", "face": "(001)", "contact": "HfNi2Ga"}, "name": "HfNi₂Ga on Cd₂SeTe(001)", "semiconductor": "Cd2SeTe", "semiconductor_face": "(001)", "contact": "HfNi2Ga", "contact_structure": "relaxed from COD 1523077", "contact_space_group": "Fm-3m", "spin": "none, so any magnetic order is left out", "terminating_element": null, "segregated_element": null, "method": "Periodic cells of alternating semiconductor and contact, each with two interfaces and its own orientation of the contact, which takes the strain. The learned potential PET-MAD chose each cell's endings and arrangement. Our DFT code then relaxed all but the semiconductor's middle in r²SCAN (PAW, 480 eV). A barrier joins r²SCAN's Fermi level to the bulk's HSE06 band edges through the electrostatic potential in that middle, with spin–orbit coupling in the valence edge. It and the interface energy are means of the cell's two interfaces. The interface energy is against the bulk semiconductor and the strained contact, whose strain energy is the learned potential's, at the chemical potentials given, which are in the middle of any range that is left free, and against the pure element for any added atoms. That with no reservoir has each cell at the potentials that favour it least, of those that the two crystals allow with the difference between the two mixed elements held as given. A relaxation has settled once its forces are under 0.12 eV/Å and the next step promises under 0.03 eV, or once they are under 0.35 eV/Å and two steps have gained under 0.03 eV.", "check_against_measurements": {"summary": "This method failed its comparison with measurements on such contacts. Against 47 published barriers of cleanly laid contacts on III–V crystals, nearly all pure metals and two on an antimony-covered face, it was 0.30 eV off (root mean square), and 0.19 eV too low on average. The difference between two contacts on one crystal was 0.22 eV off, which is worse than the 0.17 eV of predicting none, though the difference between two semiconductors under one metal did beat that. These compounds, the ordered alloys and interface energies are unchecked. So these values are this method's, and aren't known to be a real contact's.", "properties": {}}, "notes": ["every interface is clean and at 0 K; the search lets the outer 3 to 4 Å of each crystal mix, which for a reactive metal can take up most or all of the contact, as that may be only 11 Å thick", "the search is short and can miss the lowest arrangement, and the barriers have no image lowering or band bending", "the k-mesh is shifted to leave out the zone's centre, so states at a band's very edge aren't sampled; a negative barrier means that the Fermi level lies in the band, and its size is rough", "VASP supplied the band edges' small steps from the k-mesh to the true extrema, and the spin–orbit shift", "the two mixed elements' chemical potentials differ as the energies of formation of CdSe and CdTe do, or as nearly as the contact allows", "Cd₂SeTe is an ordered crystal, which stands for the alloy with equal parts", "a parent compound's calculated gap is 0.2 to 0.4 eV too narrow, so this crystal's is probably narrower than the real alloy's", "the comparison with measurements above has no II–VI crystal; in a separate one, electron barriers on ZnS, ZnTe and CdTe were nearly 0.4 eV too low"], "caution": "Some of these results are doubtful; see the notes after them.", "electron_barrier_eV": -0.11, "hole_barrier_eV": 1.2, "hse06_band_gap_eV": 1.1, "interface_energy_J_per_m2": 0.59, "interface_energy_with_no_reservoir_J_per_m2": 1.14, "values_are": "means over the cells", "cells_without_a_result": 0, "barrier_standard_error_eV": 0.14, "barrier_standard_error_is": "from the difference between a cell's two interfaces", "chemical_potentials_against_the_elements_eV": {"Cd": -0.55, "Se": -0.95, "Te": -0.55, "Hf": -0.74, "Ni": -0.37, "Ga": -0.74}, "cells": [{"contact_face": "(110)", "contact_strains_percent": [5.7, -0.4], "area_angstrom2": 81.0, "formula": "Cd32Ga21Hf21Ni42Se21Te17", "electron_barrier_eV": -0.02, "hole_barrier_eV": 1.11, "interface_energy_J_per_m2": 0.63, "k_mesh": [4, 2, 1], "largest_force_eV_per_angstrom": 0.112, "relaxation_settled": true, "thickest_mixed_layer_angstrom": 0.0, "contact_atoms": 84, "contact_atoms_over_3.6_angstrom_from_the_semiconductors": 60, "structure_from_the_learned_potential": {"lattice_angstrom": [[4.5, 4.501, 0.0], [-9.0, 9.002, 0.0], [3.145, 1.098, 41.688]], "species": ["Hf", "Hf", "Hf", "Ga", "Ga", "Ga", "Ni", "Ni", "Ni", "Ni", "Ni", "Ni", "Ga", "Ga", "Ni", "Ni", "Ga", "Ni", "Ni", "Ni", "Ni", "Hf", "Hf", "Hf", "Se", "Se", "Se", "Se", "Cd", "Cd", "Cd", "Cd", "Te", "Te", "Te", "Te", "Cd", "Cd", "Cd", "Cd", "Se", "Se", "Se", "Se", "Cd", "Cd", "Cd", "Cd", "Te", "Te", "Te", "Te", "Cd", "Cd", "Cd", "Cd", "Se", "Se", "Se", "Se", "Cd", "Cd", "Cd", "Cd", "Te", "Te", "Te", "Te", "Cd", "Cd", "Cd", "Cd", "Se", "Se", "Se", "Se", "Cd", "Cd", "Cd", "Cd", "Te", "Te", "Te", "Te", "Cd", "Cd", "Cd", "Cd", "Se", "Se", "Te", "Se", "Se", "Se", "Hf", "Hf", "Hf", "Ni", "Ni", "Ni", "Ga", "Ni", "Ga", "Ga", "Ni", "Ni", "Ni", "Ni", "Ni", "Ni", "Ni", "Ni", "Ga", "Ga", "Ga", "Hf", "Hf", "Hf", "Ni", "Ni", "Ni", "Ga", "Ga", "Ga", "Ni", "Ni", "Ni", "Hf", "Hf", "Hf", "Ni", "Ni", "Ni", "Ga", "Ga", "Ga", "Ni", "Ni", "Ni", "Hf", "Hf", "Hf", "Ni", "Ni", "Ni", "Ga", "Ga", "Ga", "Ni", "Ni", "Ni", "Hf", "Hf", "Hf"], "cartesian_positions_angstrom": [[0.12, 4.49, -17.998], [-5.863, 10.531, -17.902], [-2.904, 7.465, -17.882], [-2.131, 2.242, -17.78], [-5.154, 5.219, -17.736], [-8.104, 8.278, -17.748], [-3.149, 10.177, -17.729], [-0.138, 7.198, -17.752], [-5.612, 7.813, -17.718], [0.37, 1.78, -17.745], [-2.683, 4.76, -17.607], [2.922, 4.228, -17.612], [1.584, 3.008, -15.919], [-1.346, 5.974, -15.914], [1.123, 5.6, -15.96], [-0.89, 3.38, -15.959], [-4.381, 8.997, -15.843], [-4.802, 11.506, -15.847], [-3.952, 6.482, -15.811], [-6.782, 9.601, -15.716], [-1.991, 8.367, -15.679], [-6.632, 6.738, -15.653], [-3.643, 3.675, -15.517], [-0.63, 0.807, -15.515], [-0.83, 9.677, -14.023], [-7.92, 8.322, -14.017], [1.884, 4.86, -13.846], [-1.666, 4.085, -13.838], [-6.098, 11.006, -13.53], [-2.599, 6.949, -13.468], [-2.238, 2.238, -11.883], [-6.74, 6.798, -11.757], [-0.335, 6.796, -11.043], [0.349, 2.2, -11.017], [-4.158, 6.849, -10.956], [-4.825, 11.165, -10.944], [-0.016, 4.489, -9.388], [0.061, 8.946, -9.307], [-0.08, 0.087, -9.278], [-4.498, 8.993, -9.13], [-2.203, 9.035, -7.807], [-6.797, 8.967, -7.806], [2.202, 4.511, -7.818], [-2.23, 4.492, -7.824], [-2.25, 6.751, -6.324], [-2.25, 11.252, -6.324], [-6.75, 11.252, -6.324], [2.25, 6.751, -6.324], [0.0, 6.751, -4.631], [-4.5, 6.751, -4.631], [-4.5, 11.252, -4.631], [0.0, 2.25, -4.631], [0.0, 9.002, -2.94], [-4.5, 9.002, -2.94], [0.0, 0.0, -2.94], [0.0, 4.501, -2.94], [-2.25, 9.002, -1.47], [-6.75, 9.002, -1.47], [2.25, 4.501, -1.47], [-2.25, 4.501, -1.47], [-2.25, 6.751, 0.0], [-2.25, 11.252, 0.0], [-6.75, 11.252, 0.0], [2.25, 6.751, 0.0], [0.0, 6.751, 1.693], [-4.5, 6.751, 1.693], [-4.5, 11.252, 1.693], [0.0, 2.25, 1.693], [0.0, 9.002, 3.384], [-4.5, 9.002, 3.384], [0.0, 0.0, 3.384], [0.0, 4.501, 3.384], [-2.25, 9.002, 4.854], [-6.75, 9.002, 4.854], [2.25, 4.501, 4.854], [-2.25, 4.501, 4.854], [-2.25, 6.751, 6.324], [-2.25, 11.252, 6.324], [-6.75, 11.252, 6.324], [2.25, 6.751, 6.324], [0.005, 6.777, 8.118], [-4.52, 6.647, 8.005], [-4.508, 11.393, 7.984], [0.033, 2.212, 8.044], [-4.689, 9.011, 9.401], [0.447, 4.477, 9.74], [-4.746, 4.547, 9.962], [-8.82, 9.058, 9.894], [-6.535, 8.953, 11.341], [2.559, 3.951, 11.401], [-2.787, 9.895, 11.358], [-2.965, 5.803, 11.61], [-0.81, 2.836, 11.669], [0.119, 6.998, 11.852], [-6.443, 10.897, 13.136], [-0.624, 4.906, 13.248], [-3.439, 7.81, 13.262], [-6.149, 8.098, 13.59], [-3.787, 10.672, 13.634], [0.013, 2.066, 13.682], [1.816, 7.108, 13.687], [2.209, 4.577, 13.684], [-1.204, 10.11, 13.755], [-4.22, 13.104, 13.707], [-0.874, 7.679, 13.836], [-3.222, 5.116, 13.841], [0.635, 5.833, 15.486], [-7.457, 9.902, 15.376], [-5.439, 11.828, 15.425], [-1.57, 3.835, 15.54], [-2.478, 8.87, 15.514], [-4.536, 6.891, 15.474], [-4.982, 9.357, 15.433], [1.027, 3.375, 15.504], [-1.985, 6.349, 15.587], [3.301, 5.605, 15.701], [-2.731, 11.634, 15.704], [0.243, 8.583, 15.841], [-2.96, 5.292, 17.743], [-6.067, 8.325, 17.679], [-0.067, 2.304, 17.716], [1.804, 7.091, 17.687], [-1.268, 10.117, 17.671], [-4.249, 13.096, 17.647], [2.104, 4.437, 17.696], [-0.995, 7.4, 17.786], [-3.952, 10.37, 17.631], [-3.524, 7.829, 17.695], [-6.495, 10.86, 17.625], [-0.447, 4.872, 17.683], [-2.317, 8.992, 19.748], [-5.387, 11.985, 19.724], [0.686, 6.046, 19.749], [-1.998, 6.343, 19.784], [-4.988, 9.36, 19.724], [1.022, 3.352, 19.715], [-1.608, 3.695, 19.747], [-4.694, 6.709, 19.765], [-7.618, 9.691, 19.694], [-2.777, 11.585, 19.683], [3.277, 5.593, 19.755], [0.283, 8.628, 19.716], [-6.097, 8.216, 21.694], [-0.06, 2.354, 21.732], [-3.069, 5.275, 21.817], [-1.244, 10.096, 21.826], [-4.232, 13.076, 21.789], [1.764, 7.127, 21.813], [-0.9, 7.478, 21.733], [-3.908, 10.443, 21.77], [2.081, 4.347, 21.732], [-6.504, 10.799, 21.796], [-0.467, 4.895, 21.805], [-3.5, 7.858, 21.798]]}, "structure_relaxed_in_r2scan": {"lattice_angstrom": [[4.5, 4.501, 0.0], [-9.0, 9.002, 0.0], [3.141, 1.112, 41.648]], "species": ["Hf", "Hf", "Hf", "Ga", "Ga", "Ga", "Ni", "Ni", "Ni", "Ni", "Ni", "Ni", "Ga", "Ga", "Ni", "Ni", "Ga", "Ni", "Ni", "Ni", "Ni", "Hf", "Hf", "Hf", "Se", "Se", "Se", "Se", "Cd", "Cd", "Cd", "Cd", "Te", "Te", "Te", "Te", "Cd", "Cd", "Cd", "Cd", "Se", "Se", "Se", "Se", "Cd", "Cd", "Cd", "Cd", "Te", "Te", "Te", "Te", "Cd", "Cd", "Cd", "Cd", "Se", "Se", "Se", "Se", "Cd", "Cd", "Cd", "Cd", "Te", "Te", "Te", "Te", "Cd", "Cd", "Cd", "Cd", "Se", "Se", "Se", "Se", "Cd", "Cd", "Cd", "Cd", "Te", "Te", "Te", "Te", "Cd", "Cd", "Cd", "Cd", "Se", "Se", "Te", "Se", "Se", "Se", "Hf", "Hf", "Hf", "Ni", "Ni", "Ni", "Ga", "Ni", "Ga", "Ga", "Ni", "Ni", "Ni", "Ni", "Ni", "Ni", "Ni", "Ni", "Ga", "Ga", "Ga", "Hf", "Hf", "Hf", "Ni", "Ni", "Ni", "Ga", "Ga", "Ga", "Ni", "Ni", "Ni", "Hf", "Hf", "Hf", "Ni", "Ni", "Ni", "Ga", "Ga", "Ga", "Ni", "Ni", "Ni", "Hf", "Hf", "Hf", "Ni", "Ni", "Ni", "Ga", "Ga", "Ga", "Ni", "Ni", "Ni", "Hf", "Hf", "Hf"], "cartesian_positions_angstrom": [[0.119, 4.489, -17.95], [-5.865, 10.539, -17.858], [-2.903, 7.45, -17.84], [-2.134, 2.238, -17.775], [-5.142, 5.221, -17.724], [-8.117, 8.271, -17.74], [-3.219, 10.077, -17.733], [-0.179, 7.169, -17.749], [-5.54, 7.907, -17.73], [0.407, 1.81, -17.76], [-2.636, 4.789, -17.606], [2.878, 4.199, -17.612], [1.576, 2.999, -15.913], [-1.343, 5.981, -15.901], [1.133, 5.631, -15.927], [-0.907, 3.352, -15.931], [-4.381, 8.992, -15.791], [-4.773, 11.503, -15.828], [-3.977, 6.48, -15.799], [-6.81, 9.574, -15.718], [-1.959, 8.404, -15.69], [-6.628, 6.738, -15.706], [-3.638, 3.683, -15.515], [-0.634, 0.804, -15.522], [-0.821, 9.7, -14.001], [-7.943, 8.295, -14.011], [1.902, 4.853, -13.825], [-1.673, 4.087, -13.812], [-6.068, 10.959, -13.563], [-2.634, 6.982, -13.508], [-2.233, 2.236, -11.889], [-6.732, 6.788, -11.855], [-0.332, 6.792, -11.016], [0.355, 2.202, -10.98], [-4.164, 6.849, -10.956], [-4.808, 11.156, -10.949], [-0.017, 4.491, -9.367], [0.057, 8.956, -9.306], [-0.076, 0.066, -9.275], [-4.498, 8.991, -9.133], [-2.202, 9.036, -7.786], [-6.794, 8.966, -7.785], [2.21, 4.51, -7.794], [-2.234, 4.492, -7.798], [-2.25, 6.751, -6.324], [-2.25, 11.252, -6.324], [-6.75, 11.252, -6.324], [2.25, 6.751, -6.324], [0.0, 6.751, -4.631], [-4.5, 6.751, -4.631], [-4.5, 11.252, -4.631], [0.0, 2.25, -4.631], [0.0, 9.002, -2.94], [-4.5, 9.002, -2.94], [0.0, 0.0, -2.94], [0.0, 4.501, -2.94], [-2.25, 9.002, -1.47], [-6.75, 9.002, -1.47], [2.25, 4.501, -1.47], [-2.25, 4.501, -1.47], [-2.25, 6.751, 0.0], [-2.25, 11.252, 0.0], [-6.75, 11.252, 0.0], [2.25, 6.751, 0.0], [0.0, 6.751, 1.693], [-4.5, 6.751, 1.693], [-4.5, 11.252, 1.693], [0.0, 2.25, 1.693], [0.0, 9.002, 3.384], [-4.5, 9.002, 3.384], [0.0, 0.0, 3.384], [0.0, 4.501, 3.384], [-2.25, 9.002, 4.854], [-6.75, 9.002, 4.854], [2.25, 4.501, 4.854], [-2.25, 4.501, 4.854], [-2.25, 6.751, 6.324], [-2.25, 11.252, 6.324], [-6.75, 11.252, 6.324], [2.25, 6.751, 6.324], [0.005, 6.791, 8.114], [-4.515, 6.638, 7.995], [-4.507, 11.41, 7.97], [0.032, 2.243, 8.041], [-4.69, 9.016, 9.386], [0.436, 4.517, 9.774], [-4.718, 4.553, 9.996], [-8.806, 9.078, 9.899], [-6.523, 8.97, 11.318], [2.578, 3.916, 11.382], [-2.789, 9.866, 11.35], [-2.916, 5.836, 11.593], [-0.772, 2.832, 11.668], [0.162, 7.015, 11.902], [-6.426, 10.893, 13.14], [-0.648, 4.903, 13.257], [-3.486, 7.803, 13.279], [-6.129, 8.128, 13.582], [-3.84, 10.639, 13.614], [0.055, 2.099, 13.684], [1.863, 7.093, 13.668], [2.186, 4.56, 13.678], [-1.222, 10.119, 13.732], [-4.225, 13.108, 13.682], [-0.943, 7.685, 13.814], [-3.24, 5.133, 13.83], [0.689, 5.865, 15.5], [-7.475, 9.868, 15.392], [-5.417, 11.864, 15.452], [-1.613, 3.817, 15.537], [-2.447, 8.909, 15.539], [-4.572, 6.822, 15.522], [-4.981, 9.346, 15.463], [1.027, 3.374, 15.538], [-1.995, 6.352, 15.602], [3.315, 5.604, 15.682], [-2.738, 11.637, 15.653], [0.23, 8.549, 15.8], [-3.002, 5.223, 17.729], [-6.115, 8.243, 17.676], [-0.067, 2.27, 17.702], [1.799, 7.09, 17.693], [-1.258, 10.117, 17.671], [-4.247, 13.088, 17.649], [2.132, 4.433, 17.678], [-0.974, 7.468, 17.79], [-3.885, 10.411, 17.618], [-3.528, 7.824, 17.67], [-6.482, 10.844, 17.61], [-0.446, 4.882, 17.648], [-2.319, 8.974, 19.721], [-5.401, 12.011, 19.711], [0.637, 6.043, 19.73], [-2.014, 6.341, 19.77], [-4.985, 9.364, 19.712], [1.015, 3.357, 19.699], [-1.592, 3.726, 19.733], [-4.695, 6.732, 19.75], [-7.634, 9.697, 19.675], [-2.787, 11.573, 19.716], [3.257, 5.605, 19.735], [0.287, 8.64, 19.751], [-6.093, 8.236, 21.716], [-0.078, 2.332, 21.722], [-3.06, 5.279, 21.843], [-1.251, 10.099, 21.807], [-4.235, 13.103, 21.766], [1.755, 7.117, 21.788], [-0.907, 7.458, 21.754], [-3.92, 10.449, 21.8], [2.1, 4.37, 21.73], [-6.517, 10.815, 21.785], [-0.466, 4.886, 21.807], [-3.499, 7.863, 21.811]]}}, {"contact_face": "(100)", "contact_strains_percent": [-5.5, -5.5], "area_angstrom2": 81.0, "formula": "Cd32Ga24Hf25Ni40Se22Te16", "electron_barrier_eV": -0.2, "hole_barrier_eV": 1.3, "interface_energy_J_per_m2": 0.56, "rough_electron_barriers_at_the_semiconductors_upper_and_lower_faces_from_the_field_in_its_middle_eV": [-0.48, 0.08], "k_mesh": [4, 4, 1], "largest_force_eV_per_angstrom": 0.093, "relaxation_settled": true, "thickest_mixed_layer_angstrom": 0.0, "contact_atoms": 89, "contact_atoms_over_3.6_angstrom_from_the_semiconductors": 69, "structure_from_the_learned_potential": {"lattice_angstrom": [[9.0, 0.0, 0.0], [0.0, 9.002, 0.0], [-2.834, -4.406, 43.19]], "species": ["Ga", "Ga", "Ga", "Ga", "Ga", "Hf", "Hf", "Hf", "Hf", "Hf", "Ni", "Ni", "Ni", "Ni", "Ni", "Ni", "Ni", "Ni", "Ni", "Hf", "Ga", "Ga", "Ga", "Ga", "Ni", "Hf", "Hf", "Hf", "Hf", "Se", "Se", "Se", "Se", "Se", "Se", "Cd", "Cd", "Cd", "Cd", "Te", "Te", "Te", "Te", "Cd", "Cd", "Cd", "Cd", "Se", "Se", "Se", "Se", "Cd", "Cd", "Cd", "Cd", "Te", "Te", "Te", "Te", "Cd", "Cd", "Cd", "Cd", "Se", "Se", "Se", "Se", "Cd", "Cd", "Cd", "Cd", "Te", "Te", "Te", "Te", "Cd", "Cd", "Cd", "Cd", "Se", "Se", "Se", "Se", "Cd", "Cd", "Cd", "Cd", "Te", "Te", "Te", "Te", "Cd", "Cd", "Cd", "Cd", "Se", "Se", "Se", "Se", "Hf", "Hf", "Hf", "Hf", "Hf", "Ga", "Ga", "Ga", "Ga", "Ga", "Ni", "Ni", "Ni", "Ni", "Ni", "Ni", "Ni", "Ni", "Ni", "Ni", "Hf", "Ga", "Hf", "Ga", "Hf", "Ga", "Hf", "Hf", "Ga", "Ga", "Ni", "Ni", "Ni", "Ni", "Ni", "Ni", "Ni", "Ni", "Ni", "Ni", "Ga", "Ga", "Ga", "Ga", "Ga", "Hf", "Hf", "Hf", "Hf", "Hf", "Ni", "Ni", "Ni", "Ni", "Ni", "Ni", "Ni", "Ni", "Ni", "Ni"], "cartesian_positions_angstrom": [[1.925, 1.725, -20.274], [3.702, 7.053, -20.057], [7.27, 8.896, -19.966], [0.138, 5.34, -19.968], [5.552, 3.472, -19.794], [6.38, 6.206, -19.927], [8.309, 2.563, -19.877], [1.096, 8.112, -19.838], [2.822, 4.286, -19.828], [4.447, 0.835, -19.648], [8.251, 7.079, -18.311], [6.46, 1.626, -18.29], [7.428, 4.427, -18.275], [1.841, 6.196, -18.23], [8.746, 0.588, -18.148], [0.938, 3.875, -18.122], [5.584, 7.995, -18.161], [4.505, 5.544, -18.187], [3.146, 8.218, -17.969], [2.13, 1.595, -17.53], [8.4, 2.609, -16.973], [6.492, 6.147, -16.962], [2.873, 4.366, -16.898], [1.055, 8.1, -16.857], [4.586, 0.745, -16.745], [5.586, 3.352, -16.587], [0.173, 5.494, -16.327], [7.151, -0.011, -16.29], [3.945, 6.92, -15.967], [3.454, 2.294, -15.362], [7.385, 2.275, -14.778], [8.803, 7.67, -14.698], [5.788, 5.282, -14.71], [2.227, 5.34, -14.555], [5.187, 8.677, -14.457], [2.681, 1.035, -12.916], [1.94, 7.443, -12.674], [6.472, 6.919, -12.583], [7.032, 2.228, -12.08], [4.536, 2.286, -11.036], [8.769, 6.739, -10.975], [0.499, 2.258, -10.982], [4.216, 6.749, -10.942], [8.996, 0.034, -9.286], [4.516, 0.011, -9.284], [8.994, 4.455, -9.272], [4.478, 4.523, -9.249], [6.752, 9.012, -7.818], [6.74, 4.49, -7.819], [2.253, -0.001, -7.812], [2.234, 4.502, -7.791], [6.75, 6.751, -6.324], [6.75, 2.25, -6.324], [2.25, 6.751, -6.324], [2.25, 2.25, -6.324], [0.0, 6.751, -4.631], [0.0, 2.25, -4.631], [4.5, 6.751, -4.631], [4.5, 2.25, -4.631], [0.0, 0.0, -2.94], [0.0, 4.501, -2.94], [4.5, 0.0, -2.94], [4.5, 4.501, -2.94], [6.75, 9.002, -1.47], [6.75, 4.501, -1.47], [2.25, 0.0, -1.47], [2.25, 4.501, -1.47], [6.75, 6.751, 0.0], [6.75, 2.25, 0.0], [2.25, 6.751, 0.0], [2.25, 2.25, 0.0], [0.0, 6.751, 1.693], [0.0, 2.25, 1.693], [4.5, 6.751, 1.693], [4.5, 2.25, 1.693], [0.0, 0.0, 3.384], [0.0, 4.501, 3.384], [4.5, 0.0, 3.384], [4.5, 4.501, 3.384], [6.75, 9.002, 4.854], [6.75, 4.501, 4.854], [2.25, 0.0, 4.854], [2.25, 4.501, 4.854], [6.75, 6.751, 6.324], [6.75, 2.25, 6.324], [2.25, 6.751, 6.324], [2.25, 2.25, 6.324], [0.006, 6.706, 8.034], [-0.007, 2.273, 8.034], [4.476, 6.816, 8.067], [4.522, 2.171, 8.069], [4.482, 4.493, 9.56], [8.989, 4.487, 9.698], [9.006, 8.989, 9.636], [4.502, -0.01, 9.893], [2.149, 0.412, 11.12], [6.859, 8.551, 11.118], [2.292, 4.367, 11.321], [6.69, 4.605, 11.308], [1.19, 2.529, 13.143], [7.801, 6.46, 13.11], [4.497, 4.497, 13.305], [2.636, 8.232, 13.436], [6.35, 0.743, 13.429], [7.276, 3.538, 13.571], [1.737, 5.451, 13.607], [3.772, 1.816, 13.766], [5.222, 7.162, 13.757], [8.998, 8.995, 13.771], [8.262, 1.906, 14.962], [8.99, 4.499, 14.848], [0.694, 7.069, 14.972], [2.641, 3.617, 15.028], [6.374, 5.377, 15.008], [3.501, 6.203, 15.086], [5.515, 2.791, 15.045], [1.818, 1.018, 15.116], [7.182, 7.942, 15.1], [4.505, 8.979, 15.18], [7.265, 3.62, 16.723], [2.676, 8.073, 16.665], [8.993, 8.99, 16.734], [6.336, 0.914, 16.658], [1.705, 5.37, 16.726], [4.497, 4.492, 16.665], [3.629, 1.83, 16.767], [5.402, 7.15, 16.798], [0.903, 2.692, 16.757], [8.079, 6.291, 16.834], [8.075, 1.799, 18.402], [4.516, 9.013, 18.301], [0.952, 7.242, 18.386], [6.248, 5.303, 18.42], [2.691, 3.607, 18.353], [3.551, 6.246, 18.312], [8.993, 4.424, 18.469], [5.438, 2.737, 18.339], [1.826, 0.864, 18.326], [7.176, 8.2, 18.382], [9.002, 8.995, 20.006], [5.38, 7.185, 19.985], [1.797, 5.409, 19.966], [7.208, 3.577, 20.062], [3.598, 1.798, 20.06], [4.448, 4.478, 20.031], [0.947, 2.64, 20.036], [6.24, 0.924, 20.014], [2.751, 8.106, 19.982], [8.092, 6.32, 19.952], [5.437, 2.741, 21.739], [1.776, 0.763, 21.702], [7.158, 8.153, 21.56], [3.532, 6.296, 21.739], [9.064, 4.498, 21.538], [0.999, 7.186, 21.6], [6.26, 5.385, 21.565], [2.624, 3.749, 21.741], [8.085, 1.741, 21.674], [4.471, 8.939, 21.741]]}, "structure_relaxed_in_r2scan": {"lattice_angstrom": [[9.0, 0.0, 0.0], [0.0, 9.002, 0.0], [-2.838, -4.394, 43.241]], "species": ["Ga", "Ga", "Ga", "Ga", "Ga", "Hf", "Hf", "Hf", "Hf", "Hf", "Ni", "Ni", "Ni", "Ni", "Ni", "Ni", "Ni", "Ni", "Ni", "Hf", "Ga", "Ga", "Ga", "Ga", "Ni", "Hf", "Hf", "Hf", "Hf", "Se", "Se", "Se", "Se", "Se", "Se", "Cd", "Cd", "Cd", "Cd", "Te", "Te", "Te", "Te", "Cd", "Cd", "Cd", "Cd", "Se", "Se", "Se", "Se", "Cd", "Cd", "Cd", "Cd", "Te", "Te", "Te", "Te", "Cd", "Cd", "Cd", "Cd", "Se", "Se", "Se", "Se", "Cd", "Cd", "Cd", "Cd", "Te", "Te", "Te", "Te", "Cd", "Cd", "Cd", "Cd", "Se", "Se", "Se", "Se", "Cd", "Cd", "Cd", "Cd", "Te", "Te", "Te", "Te", "Cd", "Cd", "Cd", "Cd", "Se", "Se", "Se", "Se", "Hf", "Hf", "Hf", "Hf", "Hf", "Ga", "Ga", "Ga", "Ga", "Ga", "Ni", "Ni", "Ni", "Ni", "Ni", "Ni", "Ni", "Ni", "Ni", "Ni", "Hf", "Ga", "Hf", "Ga", "Hf", "Ga", "Hf", "Hf", "Ga", "Ga", "Ni", "Ni", "Ni", "Ni", "Ni", "Ni", "Ni", "Ni", "Ni", "Ni", "Ga", "Ga", "Ga", "Ga", "Ga", "Hf", "Hf", "Hf", "Hf", "Hf", "Ni", "Ni", "Ni", "Ni", "Ni", "Ni", "Ni", "Ni", "Ni", "Ni"], "cartesian_positions_angstrom": [[1.935, 1.72, -20.268], [3.712, 7.041, -20.066], [7.274, 8.884, -19.997], [0.136, 5.31, -20.011], [5.56, 3.469, -19.775], [6.382, 6.196, -19.906], [8.279, 2.557, -19.919], [1.092, 8.067, -19.866], [2.848, 4.301, -19.831], [4.461, 0.811, -19.648], [8.23, 7.077, -18.297], [6.471, 1.593, -18.291], [7.472, 4.42, -18.276], [1.816, 6.162, -18.252], [8.755, 0.553, -18.167], [0.955, 3.854, -18.174], [5.588, 7.978, -18.106], [4.44, 5.578, -18.139], [3.167, 8.165, -17.966], [2.128, 1.557, -17.547], [8.42, 2.576, -17.027], [6.472, 6.117, -16.96], [2.856, 4.364, -16.888], [1.064, 8.06, -16.891], [4.564, 0.759, -16.762], [5.62, 3.328, -16.583], [0.146, 5.448, -16.309], [7.125, 0.003, -16.242], [3.976, 6.949, -15.897], [3.43, 2.316, -15.391], [7.481, 2.311, -14.773], [8.837, 7.661, -14.731], [5.832, 5.28, -14.698], [2.246, 5.328, -14.56], [5.215, 8.712, -14.375], [2.64, 1.079, -12.932], [1.931, 7.498, -12.693], [6.462, 6.943, -12.577], [7.002, 2.258, -12.104], [4.508, 2.3, -11.006], [8.775, 6.755, -10.957], [0.465, 2.284, -10.954], [4.205, 6.728, -10.917], [8.999, 0.043, -9.279], [4.516, 0.006, -9.294], [8.984, 4.478, -9.259], [4.49, 4.524, -9.222], [6.752, 9.012, -7.793], [6.745, 4.495, -7.776], [2.256, 0.001, -7.784], [2.232, 4.505, -7.765], [6.75, 6.751, -6.324], [6.75, 2.25, -6.324], [2.25, 6.751, -6.324], [2.25, 2.25, -6.324], [0.0, 6.751, -4.631], [0.0, 2.25, -4.631], [4.5, 6.751, -4.631], [4.5, 2.25, -4.631], [0.0, 0.0, -2.94], [0.0, 4.501, -2.94], [4.5, 0.0, -2.94], [4.5, 4.501, -2.94], [6.75, 9.002, -1.47], [6.75, 4.501, -1.47], [2.25, 0.0, -1.47], [2.25, 4.501, -1.47], [6.75, 6.751, 0.0], [6.75, 2.25, 0.0], [2.25, 6.751, 0.0], [2.25, 2.25, 0.0], [0.0, 6.751, 1.693], [0.0, 2.25, 1.693], [4.5, 6.751, 1.693], [4.5, 2.25, 1.693], [0.0, 0.0, 3.384], [0.0, 4.501, 3.384], [4.5, 0.0, 3.384], [4.5, 4.501, 3.384], [6.75, 9.002, 4.854], [6.75, 4.501, 4.854], [2.25, 0.0, 4.854], [2.25, 4.501, 4.854], [6.75, 6.751, 6.324], [6.75, 2.25, 6.324], [2.25, 6.751, 6.324], [2.25, 2.25, 6.324], [0.004, 6.722, 7.995], [-0.004, 2.269, 7.996], [4.482, 6.799, 8.05], [4.518, 2.194, 8.047], [4.491, 4.495, 9.628], [8.999, 4.496, 9.684], [9.002, 8.995, 9.626], [4.501, -0.002, 9.89], [2.136, 0.396, 11.108], [6.864, 8.591, 11.103], [2.23, 4.421, 11.298], [6.764, 4.572, 11.296], [1.195, 2.554, 13.147], [7.81, 6.424, 13.168], [4.494, 4.494, 13.282], [2.625, 8.206, 13.418], [6.372, 0.763, 13.414], [7.288, 3.541, 13.611], [1.704, 5.448, 13.636], [3.782, 1.807, 13.712], [5.221, 7.164, 13.732], [8.999, 8.986, 13.78], [8.314, 1.921, 14.963], [8.992, 4.488, 14.925], [0.664, 7.062, 15.005], [2.652, 3.624, 15.02], [6.352, 5.353, 15.04], [3.499, 6.179, 15.061], [5.5, 2.81, 15.031], [1.848, 1.016, 15.107], [7.148, 7.962, 15.13], [4.503, 8.983, 15.164], [7.253, 3.585, 16.73], [2.668, 8.081, 16.653], [8.998, 9.013, 16.723], [6.329, 0.91, 16.66], [1.732, 5.364, 16.728], [4.498, 4.487, 16.679], [3.645, 1.842, 16.746], [5.355, 7.146, 16.782], [0.918, 2.699, 16.752], [8.07, 6.277, 16.797], [8.096, 1.796, 18.406], [4.514, 9.035, 18.334], [0.927, 7.217, 18.349], [6.27, 5.315, 18.388], [2.7, 3.592, 18.394], [3.543, 6.237, 18.35], [9.003, 4.431, 18.443], [5.414, 2.742, 18.4], [1.85, 0.894, 18.337], [7.167, 8.143, 18.35], [9.006, 8.985, 19.991], [5.386, 7.195, 20.003], [1.79, 5.399, 19.993], [7.205, 3.582, 20.07], [3.599, 1.799, 20.085], [4.461, 4.509, 20.065], [0.924, 2.639, 20.056], [6.267, 0.917, 20.026], [2.73, 8.081, 19.983], [8.107, 6.312, 19.971], [5.405, 2.724, 21.742], [1.794, 0.774, 21.698], [7.193, 8.128, 21.588], [3.486, 6.295, 21.778], [9.061, 4.497, 21.577], [0.981, 7.194, 21.644], [6.31, 5.394, 21.597], [2.634, 3.711, 21.742], [8.095, 1.727, 21.689], [4.444, 8.971, 21.735]]}}], "notes_on_the_results": {"notes": ["in cells 1 and 2 the two interfaces together are rich in the semiconductor's anions, as the search could choose among a face's endings and add atoms; a real contact with fewer to draw on could have another barrier", "at electron barriers under 0.14 eV the Fermi level is inside r²SCAN's own conduction band, whose electrons may hold the barrier up", "the search could add or remove atoms at the chemical potentials given, as if from a reservoir, and the interface energy includes what that gained; had the two crystals been their only source, with pure elements left over or the alloy's proportions shifted, the same cells would give 1.14 J/m², or less if those elements reacted in turn", "along (001) this ordered alloy is a stack of pure planes, and the search tried only three of each face's four endings, so which parent compound's layer meets the contact, and a surplus of up to a plane, may come from that limit or from only a slight preference"]}, "run_times": ["structure search with the learned potential PET-MAD, 3 runs (72 to 159 atoms): 319 to 829 s each on 16 vCPUs (AMD EPYC, Intel Xeon).", "r²SCAN relaxation in our DFT code, 2 runs (154 to 159 atoms): 447 to 458 s each on 16 vCPUs (AMD EPYC).", "r²SCAN single point in our DFT code (154 atoms): 565 s on 60 vCPUs (AMD EPYC).", "r²SCAN single point in our DFT code (159 atoms): 348 s on 60 vCPUs (AMD EPYC)."]}